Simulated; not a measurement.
{"formula": "Cu2ZnO4", "space_group": "P-1", "property": "relaxed structure and formation energy", "method": {"name": "r²SCAN", "program": "dft", "known_error": "On oxides and halides in our tests, it missed measured formation enthalpies by 0.07 eV per atom and volumes by 1% on average. Its competing phases and elements may have used any of our builds. Put on one zero, their energies agreed within 0.13 meV per atom in nine of ten, but about one magnetic run in fifty ended in another state."}, "notes": ["The hull is built from a list of measured and predicted phases of these elements, in the same method. Most of those were relaxed by a learned potential and then loosely by DFT, which in a few left the potential's cell as it was.", "In our tests the cohesive energies of 22 transition metals missed by 0.4 eV per atom on average, and a compound carries its elements' errors in proportion.", "A label such as Cu1 counts that element's sites, in the structure's order.", "The formation energy is relative to fcc Cu, hcp Zn and O₂ molecules.", "The gap of an oxide of Zn, Cd, In or tetravalent Sn in r²SCAN is often half the real one."], "caution": "Some of these results are doubtful; see the notes after them.", "values": {"formation_energy_eV_per_atom": -0.888, "energy_above_hull_meV_per_atom": 43, "cohesive_energy_eV_per_atom": 3.83, "band_gap_eV": 0.39, "gap_is_direct": false, "least_direct_gap_eV": 0.57, "density_g_per_cm3": 5.98, "volume_Å3_per_atom": 10.18, "magnetic_order": "none", "dimensions_of_bonding": 3, "is_polar": false, "nearest_neighbours_Å": {"Cu–O": 1.8, "Zn–O": 1.95}, "neighbours": {"Cu1 and Cu2": "4 O at 1.80 to 1.86 Å [CuO₄ square, angles 83 to 101°]", "Cu3": "6 O (4 at 1.84 to 1.86 and 2 at 2.35 to 2.53 Å) [CuO₆ octahedron, uneven bonds, angles 82 to 99°]", "Cu4": "6 O (4 at 1.84 to 1.85, 1 at 2.33 and 1 at 2.63 Å) [CuO₆ octahedron, uneven bonds, angles 81 to 99°]", "Zn1": "7 O (5 at 1.95 to 2.16 and 2 at 2.47 to 2.70 Å) [1 more O at 3.23 Å]", "Zn2": "6 O (5 at 1.99 to 2.17 and 1 at 2.47 Å) [1 more O at 2.94 Å]", "O1 and O6": "2 Cu at 1.84 to 1.86 Å and 2 Zn at 2.03 to 2.14 Å", "O2": "3 Cu (2 at 1.84 and 1 at 2.53 Å) and 1 Zn at 1.99 Å", "O3": "2 Cu at 1.83 Å (97° apart) and 2 Zn at 2.05 and 2.47 Å", "O4": "2 Cu at 1.81 and 1.82 Å and 1 Zn at 1.95 Å", "O5": "3 Cu (1 at 1.80, 1 at 1.85 and 1 at 2.33 Å, the nearest two 110° apart) and 2 Zn at 2.17 and 2.70 Å", "O7": "3 Cu (2 at 1.84 and 1 at 2.63 Å, the nearest two 97° apart) and 2 Zn at 2.07 and 2.47 Å", "O8": "3 Cu (1 at 1.80, 1 at 1.84 and 1 at 2.35 Å, the nearest two 114° apart) and 1 Zn at 2.16 Å"}, "shortest_distances_of_other_pairs_Å": {"Cu–Cu": 2.71, "Cu–Zn": 2.94, "Zn–Zn": 3.2}, "lowest_mixture_of_other_formulas": [{"formula": "Cu3O4", "space_group": "P2_1/c", "share_of_atoms": 0.667, "formation_energy_eV_per_atom": -0.668, "structure_is_by_analogy": true}, {"formula": "ZnO", "space_group": "P6_3mc", "share_of_atoms": 0.286, "formation_energy_eV_per_atom": -1.636, "structure_is_from": "the Materials Project"}, {"formula": "O2", "space_group": "C2/m", "share_of_atoms": 0.048, "formation_energy_eV_per_atom": -0.028, "structure_is_from": "the Materials Project"}], "energy_above_that_mixture_meV_per_atom": 27}, "structure": {"cell": {"a": 3.2, "b": 9.087, "c": 10.003, "alpha": 88, "beta": 81.36, "gamma": 82.41}, "sites": [["Cu", "2i", -0.0051, 0.0729, 0.1163], ["Cu", "2i", 0.1669, 0.5657, 0.882], ["Cu", "2i", 0.1671, 0.4264, 0.6083], ["Cu", "2i", 0.2435, 0.0637, 0.6118], ["Zn", "2i", 0.3819, 0.7352, 0.1692], ["Zn", "2i", 0.226, 0.2322, 0.3409], ["O", "2i", 0.215, 0.7481, 0.7985], ["O", "2i", 0.1045, 0.6148, 0.5333], ["O", "2i", 0.1108, 0.3786, 0.9507], ["O", "2i", 0.2067, 0.8923, 0.0435], ["O", "2i", 0.1852, 1.011, 0.2718], ["O", "2i", 0.1659, 0.243, 0.6974], ["O", "2i", 0.3806, 0.8802, 0.5331], ["O", "2i", 0.4831, 0.4788, 0.7344]], "relaxed_in": "r²SCAN", "before_relaxation": {"source": "a calculated one from the Alexandria database", "space_group": "P-1", "cell": {"a": 3.225, "b": 9.244, "c": 10.07, "alpha": 89.87, "beta": 86.14, "gamma": 82.92}, "sites": [["Cu", "2i", 0.0305, 0.0664, 0.121], ["Cu", "2i", 0.1316, 0.5721, 0.8849], ["Cu", "2i", 0.1696, 0.4323, 0.6124], ["Cu", "2i", 0.2533, 0.0708, 0.6099], ["Zn", "2i", 0.3271, 0.7285, 0.168], ["Zn", "2i", 0.4049, 0.2653, 0.3414], ["O", "2i", 0.0701, 0.7509, 0.7942], ["O", "2i", 0.0802, 0.6189, 0.5397], ["O", "2i", 0.1618, 0.3828, 0.9517], ["O", "2i", 0.1773, 0.8862, 0.0414], ["O", "2i", 0.1805, 0.9866, 0.2777], ["O", "2i", 0.1976, 0.2535, 0.6987], ["O", "2i", 0.3582, 0.885, 0.5284], ["O", "2i", 0.4854, 0.4994, 0.7424]]}}, "notes_on_the_results": {"notes": ["DFT reaches this structure both by itself and after a learned potential has taken the relaxation's first steps. No distortion of lower symmetry was looked for, except any that an order of spins or orbitals brings, so the crystal may be unstable against one.", "With a gap as narrow as this crystal's, r²SCAN can put the wrong valley lowest, as it does in Ge.", "The crystal's relaxation moved far from the starting structure.", "Through its 4 to 6 O, each Cu shares edges with 1 to 4 Cu and 1 to 5 Zn, and corners with 3 Cu (Cu–O–Cu 110 to 149°) and 2 to 5 Zn. Through its 7 O, Zn1 shares edges with 6 Cu and 2 Zn, and corners with 4 Cu and 1 Zn. Through its 6 O, Zn2 shares edges with 4 Cu and 2 Zn, and corners with 8 Cu and 1 Zn (Zn–O–Zn 163°).", "The crystal lies 43 meV per atom above another structure of this formula, one from the Materials Project in space group Fd-3m. That structure has a formation energy of −0.931 eV per atom and 10.1 Å³ per atom, and is listed with 14 atoms in its primitive cell. On its own mesh of k-points, that structure's gap is 0.3 eV in r²SCAN (a full calculation may find another magnetic order, and a gap that differs by about 1 eV).", "No lower state came from starting with parallel or opposed spins.", "The band gap is indirect, from the zone-boundary point k = (0, 0, 0.5) to a point near k = (0.21, 0.06, 0.07). The least direct gap lies at the zone-boundary point k = (0, 0, 0.5). Here k is in the reciprocal axes of the conventional cell."]}, "run_times": {"relaxation_and_ground_state": ["The learned potential PET-MAD, first guess at the structure, which DFT may not use (28 atoms): 21 s on 4 vCPUs (AMD EPYC).", "r²SCAN single point, 7 runs (28 atoms): from 9 s (48 k-points, light settings) to 25 s (160 k-points) on 16 vCPUs (AMD EPYC), summing to 2.1 min.", "r²SCAN relaxation, 2 runs (28 atoms): 22 s (81 k-points, 6 steps) and 22 s (40 k-points, 8 steps) on 16 vCPUs (AMD EPYC).", "r²SCAN single point with band energies, 3 runs (28 atoms, 90 k-points): from 14 s (bands at 15 k-points) to 37 s (bands at 230 k-points) on 16 vCPUs (AMD EPYC), summing to 70 s.", "Together these used 65 vCPU-minutes."]}}